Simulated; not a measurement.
{"formula": "BaB2S4", "space_group": "Cc", "property": "Raman spectrum", "method": {"name": "harmonic modes at Γ, from force constants, Born charges and Raman tensors by perturbation theory in r²SCAN, with Placzek's formula for a powder's areas at 532 nm and 300 K, off resonance", "program": "The DFT code, with our own scripts for the modes, their symmetries and their areas", "known_error": "In our tests on 40 insulators, half of 110 measured Raman lines were met within 1.4%, and nine in ten within 7%; the line of largest area was the one that is measured strongest in 8 of 10 crystals (whose spectra we took from memory), and no efficiency was set against a measured one."}, "notes": ["Strongest means of largest area. Widths aren't calculated, and a narrow line may stand taller.", "Only a few kinds of bond are examined in naming a mode's motion, so it may also stretch others.", "Stability away from Γ wasn't calculated.", "The remaining notes are on the crystal's structure and ground state.", "The gap in r²SCAN is typically 20 to 30% too narrow, by our tests."], "caution": "Some of these results are doubtful; see the notes after them.", "structure": {"cell": {"a": 6.744, "b": 15.818, "c": 6.059, "beta": 110.32}, "sites": [["Ba", "4a", 0, 0.1539, 0], ["B", "4a", 0.0714, 0.481, 0.9009], ["B", "4a", 0.312, 0.1331, 0.5866], ["S", "4a", 0.1202, 0.2154, 0.5373], ["S", "4a", 0.2484, 0.4875, 0.7144], ["S", "4a", 0.3165, 0.0497, 0.7935], ["S", "4a", 0.4771, 0.1351, 0.4037]], "relaxed_in": "r²SCAN", "starting_structure": "a measured one from the Crystallography Open Database"}, "values": {"lines_allowed_by_symmetry": 39, "strongest_line_cm-1": 398, "strongest_line_percent_of_area": 9, "strongest_line_efficiency_1e-9_per_cm_per_sr": 84, "total_efficiency_1e-9_per_cm_per_sr": 930, "lines": [{"frequency_cm-1": 63, "symmetry": "A′", "area_percent_of_strongest": 53, "kinetic_energy_and_motion": "Ba 66%, S 32%"}, {"frequency_cm-1": 63, "symmetry": "A″", "area_percent_of_strongest": 14, "kinetic_energy_and_motion": "Ba 92%"}, {"frequency_cm-1": 70, "symmetry": "A″", "area_percent_of_strongest": 4, "kinetic_energy_and_motion": "Ba 93%"}, {"frequency_cm-1": 80, "symmetry": "A″", "area_percent_of_strongest": 23, "kinetic_energy_and_motion": "S 62%, Ba 33%"}, {"frequency_cm-1": 88, "symmetry": "A′", "area_percent_of_strongest": 36, "kinetic_energy_and_motion": "Ba 54%, S 39%"}, {"frequency_cm-1": 90, "symmetry": "A′", "area_percent_of_strongest": 49, "kinetic_energy_and_motion": "S 48%, Ba 46%"}, {"frequency_cm-1": 106, "symmetry": "A″", "area_percent_of_strongest": 27, "kinetic_energy_and_motion": "S 72%, Ba 18%"}, {"frequency_cm-1": 111, "symmetry": "A′", "area_percent_of_strongest": 49, "kinetic_energy_and_motion": "S 77%, Ba 19%"}, {"frequency_cm-1": 123, "symmetry": "A′", "area_percent_of_strongest": 99, "kinetic_energy_and_motion": "S 84%"}, {"frequency_cm-1": 143, "symmetry": "A″", "area_percent_of_strongest": 85, "kinetic_energy_and_motion": "S 92%"}, {"frequency_cm-1": 150, "symmetry": "A″", "area_percent_of_strongest": 11, "kinetic_energy_and_motion": "S 93%"}, {"frequency_cm-1": 171, "symmetry": "A′", "area_percent_of_strongest": 37, "kinetic_energy_and_motion": "S 91%"}, {"frequency_cm-1": 172, "symmetry": "A″", "area_percent_of_strongest": 11, "kinetic_energy_and_motion": "S 89%"}, {"frequency_cm-1": 197, "symmetry": "A′", "area_percent_of_strongest": 15, "kinetic_energy_and_motion": "S 96%"}, {"frequency_cm-1": 214, "symmetry": "A″", "area_percent_of_strongest": 3, "kinetic_energy_and_motion": "S 94%"}, {"frequency_cm-1": 236, "symmetry": "A′", "area_percent_of_strongest": 43, "kinetic_energy_and_motion": "S 91%"}, {"frequency_cm-1": 238, "symmetry": "A″", "area_percent_of_strongest": 98, "kinetic_energy_and_motion": "S 89%"}, {"frequency_cm-1": 258, "symmetry": "A′", "area_percent_of_strongest": 97, "kinetic_energy_and_motion": "S 88%"}, {"frequency_cm-1": 269, "symmetry": "A′", "area_percent_of_strongest": 39, "kinetic_energy_and_motion": "S 88%"}, {"frequency_cm-1": 272, "symmetry": "A″", "area_percent_of_strongest": "<1", "kinetic_energy_and_motion": "S 90%"}, {"frequency_cm-1": 299, "symmetry": "A″", "area_percent_of_strongest": 2, "kinetic_energy_and_motion": "S 89%"}, {"frequency_cm-1": 305, "symmetry": "A′", "area_percent_of_strongest": 19, "kinetic_energy_and_motion": "S 86%"}, {"frequency_cm-1": 376, "symmetry": "A″", "area_percent_of_strongest": 7, "kinetic_energy_and_motion": "S 94%"}, {"frequency_cm-1": 398, "symmetry": "A′", "area_percent_of_strongest": 100, "kinetic_energy_and_motion": "S 97%"}, {"frequency_cm-1": 421, "symmetry": "A″", "area_percent_of_strongest": 10, "kinetic_energy_and_motion": "S 72%, B 28%"}, {"frequency_cm-1": 436, "symmetry": "A′", "area_percent_of_strongest": 4, "kinetic_energy_and_motion": "B 86%"}, {"frequency_cm-1": 446, "symmetry": "A″", "area_percent_of_strongest": 20, "kinetic_energy_and_motion": "B 64%, S 36%"}, {"frequency_cm-1": 463, "symmetry": "A″", "area_percent_of_strongest": 3, "kinetic_energy_and_motion": "S 95%"}, {"frequency_cm-1": 474, "symmetry": "A′", "area_percent_of_strongest": 73, "kinetic_energy_and_motion": "S 98%"}, {"frequency_cm-1": 610, "symmetry": "A″", "area_percent_of_strongest": 11, "kinetic_energy_and_motion": "B 82%, S 18%; stretches B–S"}, {"frequency_cm-1": 613, "symmetry": "A′", "area_percent_of_strongest": 7, "kinetic_energy_and_motion": "B 83%, S 17%; stretches B–S"}, {"frequency_cm-1": 636, "symmetry": "A″", "area_percent_of_strongest": 2, "kinetic_energy_and_motion": "B 81%, S 19%; stretches B–S"}, {"frequency_cm-1": 648, "symmetry": "A′", "area_percent_of_strongest": 7, "kinetic_energy_and_motion": "B 81%, S 19%; stretches B–S"}, {"frequency_cm-1": 723, "symmetry": "A″", "area_percent_of_strongest": 9, "kinetic_energy_and_motion": "B 93%; stretches B–S"}, {"frequency_cm-1": 764, "symmetry": "A′", "area_percent_of_strongest": 10, "kinetic_energy_and_motion": "B 86%; stretches B–S"}, {"frequency_cm-1": 875, "symmetry": "A′", "area_percent_of_strongest": 14, "kinetic_energy_and_motion": "B 84%, S 16%; stretches B–S"}, {"frequency_cm-1": 890, "symmetry": "A″", "area_percent_of_strongest": 6, "kinetic_energy_and_motion": "B 84%, S 16%; stretches B–S"}, {"frequency_cm-1": 897, "symmetry": "A″", "area_percent_of_strongest": 2, "kinetic_energy_and_motion": "B 85%, S 15%; stretches B–S"}, {"frequency_cm-1": 907, "symmetry": "A′", "area_percent_of_strongest": 7, "kinetic_energy_and_motion": "B 85%, S 15%; stretches B–S"}], "optical_modes_by_where_symmetry_allows_them": {"Raman and infrared": "19A′ + 20A″"}, "mean_electronic_permittivity": 4.53}, "ground_state": {"method": "r²SCAN", "program": "dft", "energy_above_hull_meV_per_atom": 0, "magnetic_order": "none"}, "notes_on_the_results": {"notes": ["The line at 123 cm⁻¹ is 99% as strong as the strongest, so a small error could make them change places.", "In the vibration at 398 cm⁻¹, with the largest move of an atom taken as 0.1 Å, the first-order changes of length include 0.00 to +0.09 Å for B–S (1.79 to 1.95 Å long, and changing most at 1.95) and −0.09 to +0.01 Å for Ba–S (3.22 to 3.38 Å long, and changing most at 3.27).", "Polar modes are given at their transverse frequencies, with only the Raman area that is scattered within about 15 cm⁻¹ of those. Their longitudinal and oblique waves scatter at other frequencies, up to 916 cm⁻¹, and are left out of the lines, the total and the shares."]}, "run_times": {"this_property": ["r²SCAN DFPT Γ-point phonons, permittivity and Born charges with their ground state (14 atoms, 36 k-points, further k-points of its own for the field's response): 41 s on 16 vCPUs (AMD EPYC).", "r²SCAN DFPT Raman tensors and χ⁽²⁾ with their ground state (14 atoms, 3×3×3 k-mesh, 4×4×4 k-mesh for the density and further k-points of its own for the field's response): 71 s on 16 vCPUs (AMD EPYC).", "Together these used 30 vCPU-minutes."]}}